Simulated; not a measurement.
{"formula": "CdBr2", "space_group": "R-3m", "property": "Raman spectrum", "method": {"name": "harmonic modes at Γ, from force constants by displacements in r²SCAN+rVV10, and Born charges and Raman tensors by perturbation theory in r²SCAN, with Placzek's formula for a powder's areas at 532 nm and 300 K, off resonance", "program": "The DFT code, with our own scripts for the modes, their symmetries and their areas", "known_error": "In our tests on 40 insulators, half of 110 measured Raman lines were met within 1.4%, and nine in ten within 7%; the line of largest area was the one that is measured strongest in 8 of 10 crystals (whose spectra we took from memory), and no efficiency was set against a measured one."}, "notes": ["Strongest means of largest area. Widths aren't calculated, and a narrow line may stand taller.", "The remaining notes are on the crystal's structure and ground state.", "The gap of a halide in r²SCAN+rVV10 is typically 25 to 35% too narrow, by our tests."], "values": {"lines_allowed_by_symmetry": 2, "strongest_line_cm-1": 149, "strongest_line_percent_of_area": 69, "strongest_line_efficiency_1e-9_per_cm_per_sr": 540, "total_efficiency_1e-9_per_cm_per_sr": 780, "lines": [{"frequency_cm-1": 81, "symmetry": "Eg", "area_percent_of_strongest": 44, "kinetic_energy_and_motion": "Br 100%"}, {"frequency_cm-1": 149, "symmetry": "A1g", "area_percent_of_strongest": 100, "kinetic_energy_and_motion": "Br 100%"}], "optical_modes_by_where_symmetry_allows_them": {"Raman": "A1g + Eg", "infrared": "A2u + Eu"}, "mean_electronic_permittivity": 3.83}, "structure": {"cell": {"a": 3.981, "c": 18.869}, "sites": [["Cd", "3a", 0, 0, 0], ["Br", "6c", 0, 0, 0.2503]], "relaxed_in": "r²SCAN+rVV10", "starting_structure": "a calculated one from the Materials Project"}, "ground_state": {"method": "r²SCAN+rVV10", "program": "dft", "energy_above_hull_meV_per_atom": 0, "magnetic_order": "none"}, "notes_on_the_results": {"notes": ["In the vibration at 149 cm⁻¹, with the largest move of an atom taken as 0.1 Å, the first-order changes of length include +0.06 Å for Cd–Br (2.78 Å long).", "A separate calculation of its harmonic spectrum, by frozen waves, found no imaginary mode at its own wavevectors."]}, "run_times": {"this_property": ["r²SCAN+rVV10 finite-difference Γ-point phonons with their ground state (3 atoms, 108 k-points): 10 s on 4 vCPUs (Intel Xeon).", "r²SCAN DFPT permittivity and Born charges with their ground state (3 atoms, 108 k-points, further k-points of its own for the field's response): 12 s on 4 vCPUs (Intel Xeon).", "r²SCAN DFPT Raman tensors and χ⁽²⁾ with their ground state (3 atoms, 4×4×4 k-mesh, 8×8×8 k-mesh for the density and further k-points of its own for the field's response): 22 s on 16 vCPUs (Intel Xeon).", "Together these used 7.3 vCPU-minutes."]}}